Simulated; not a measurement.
{"formula": "ReSbO2F8", "space_group": "P2_1/c", "property": "electric field gradients and quadrupole couplings", "method": {"name": "r²SCAN+rVV10", "program": "dft", "known_error": "In our tests on 74 crystals, 83 quadrupole couplings of various elements lay typically 10% from the measured ones, and within 25% four times in five, though small ones can be far off."}, "notes": ["The gradients are for atoms at rest. Vzz is the tensor's principal value of largest size. A coupling is the size of eQVzz/h, for the isotope's tabulated quadrupole moment Q (Stone, IAEA, INDC(NDS)-0833, 2021). A site's number counts its element's sites in the structure's order. The gradients are calculated with harder PAW data than usual, which can change the gradients at elements other than Re by about a tenth.", "Spin–orbit coupling is left out, which can move the gradients at and beside Re and Sb. In our tests it moved some heavy elements' by next to nothing, and Bi's in Bi₂Se₃ by over half.", "The remaining notes are on the crystal's structure and ground state.", "The gap of a halide in r²SCAN+rVV10 is typically 25 to 35% too narrow, by our tests.", "With spin–orbit coupling a gap in r²SCAN+rVV10 is usually too narrow, so it needn't be nearer the real one than the gap without."], "caution": "Some of these results are doubtful; see the notes after them.", "values": {"sites": {"Re": {"Vzz_1e21_V_per_m2": 24.4, "asymmetry": 0.89, "Vzz_axis": "at 51° to its shortest bond (to O)", "isotope": "187Re", "quadrupole_coupling_size_MHz": 1144, "highest_NQR_line_MHz": 308}, "Sb1": {"Vzz_1e21_V_per_m2": 23.6, "asymmetry": 0.17, "isotope": "121Sb", "quadrupole_coupling_size_MHz": 310, "highest_NQR_line_MHz": 92.6}, "Sb2": {"Vzz_1e21_V_per_m2": 25.4, "asymmetry": 0.08, "isotope": "121Sb", "quadrupole_coupling_size_MHz": 334, "highest_NQR_line_MHz": 100}, "O1": {"Vzz_1e21_V_per_m2": 5.18, "asymmetry": 0.38, "isotope": "17O", "quadrupole_coupling_size_MHz": 3.21, "highest_NQR_line_MHz": 0.937}, "O2": {"Vzz_1e21_V_per_m2": 5.11, "asymmetry": 0.42, "isotope": "17O", "quadrupole_coupling_size_MHz": 3.17, "highest_NQR_line_MHz": 0.92}, "F1": {"Vzz_1e21_V_per_m2": 12.7, "asymmetry": 0.06}, "F2": {"Vzz_1e21_V_per_m2": 16.7, "asymmetry": 0.13}, "F3": {"Vzz_1e21_V_per_m2": 15.7, "asymmetry": 0.23}, "F4": {"Vzz_1e21_V_per_m2": 17.2, "asymmetry": 0.09}, "F5": {"Vzz_1e21_V_per_m2": 14.7, "asymmetry": 0.31}, "F6": {"Vzz_1e21_V_per_m2": 16.9, "asymmetry": 0.09}, "F7": {"Vzz_1e21_V_per_m2": 17.6, "asymmetry": 0.07}, "F8": {"Vzz_1e21_V_per_m2": 12.5, "asymmetry": 0.11}}}, "structure": {"cell": {"a": 5.381, "b": 9.828, "c": 12.242, "beta": 98.64}, "sites": [["Re", "4e", 0.3441, 0.2387, 0.2227], ["Sb", "2a", 0, 0, 0], ["Sb", "2c", 0, 0, 0.5], ["O", "4e", 0.4121, 0.1731, 0.8395], ["O", "4e", 0.4979, 0.0926, 0.2503], ["F", "4e", 0.0237, 0.1852, 0.2352], ["F", "4e", 0.0803, 0.5804, 0.6396], ["F", "4e", 0.1101, 0.0949, 0.6413], ["F", "4e", 0.1912, 0.6516, 0.0509], ["F", "4e", 0.2013, 0.1603, 0.0552], ["F", "4e", 0.2711, 0.0729, 0.4407], ["F", "4e", 0.2829, 0.5786, 0.4551], ["F", "4e", 0.4472, 0.6784, 0.861]], "relaxed_in": "r²SCAN+rVV10", "starting_structure": "a measured one from the Crystallography Open Database"}, "ground_state": {"method": "r²SCAN+rVV10", "program": "dft", "energy_above_hull_meV_per_atom": 0, "magnetic_order": "none"}, "notes_on_the_results": {"notes": ["By Löwdin's projections, Re's d orbitals hold 4.40 electrons, and dxy + dx²−y² − (dxz + dyz)/2 − dz² is −0.02, with z along the axis of Vzz. These counts move charge from anions to cations, so they compare only between sites with like neighbours, and to about 0.03 electron. A positive imbalance makes Vzz more positive, but uneven p orbitals, which aren't counted, often outweigh it.", "Where the asymmetry is near 1, Vzz's sign and axis say little.", "The remaining notes are on the crystal's structure and ground state.", "Its volume ends 5% smaller than in the measured structure from which it began. The calculation leaves out thermal and zero-point expansion.", "The ground state's band edges weren't searched for again with spin–orbit coupling, so its gap with that may be too wide."]}, "run_times": {"this_property": ["r²SCAN+rVV10 single point with electric field gradients (48 atoms, 72 k-points, 800 eV cutoff): 89 s on 16 vCPUs (AMD EPYC).", "r²SCAN+rVV10 single point (48 atoms, 72 k-points): 52 s on 16 vCPUs (AMD EPYC).", "Together these used 38 vCPU-minutes."]}}